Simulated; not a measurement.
{"material": "amorphous Si₈₂Al₁₈ oxynitride with 68% N", "family": "silicate glasses and oxynitrides", "design": {"base": "Si", "second": "Al", "second_percent": 18, "third": null, "third_percent": 0, "fourth": null, "fourth_percent": 0, "nitrogen": 68}, "nominal_atomic_percent": {"Al": 7.42, "N": 39.96, "O": 18.81, "Si": 33.81}, "method": "The learned potential PET-MAD-S 1.6 cooled 6 melts of about 98 atoms (starting temperature 3700 to 4000 K) at 82 to 89 K/ps, with its pressure corrected to DFT's, to 45% of their starting temperature, and then to 300 K in a few ps. r²SCAN+rVV10 then relaxed each glass's atoms and volume at 0 K. Springs kept the hot anions from pairing. So fast a quench leaves more disorder than a real glass has, and the composition may really crystallise or unmix. VASP then calculated the cells in r²SCAN+rVV10 at one k-point, without spin. A cell counts as relaxed if no force is over 0.15 eV/Å. A learned potential proposes how the ions follow a strain or a field, and directions in which it slides are pinned. That can leave one cell's modulus a fifth too high. The moduli are Voigt's averages, an upper bound. Neighbours are counted within 1.32 times the cation's usual distance to its three nearest anions, and their means are over the cations. The mean bond length averages each kind of bond's median. The formation energy is from the elements' crystals and molecules, whose runs had their own cutoff and k-meshes, with no correction. The electrons' responses are plain r²SCAN's. The spectrum is of independent electrons on a finer mesh, with the empty bands raised by HSE06's shift. Tauc's line is fitted where α is 30,000 to 200,000 per cm, and no gap is given where it ends well below the cells' lowest transitions. The index is at 633 nm, from ε∞ in a finite field, with that spectrum's dispersion.", "check_against_measurements": {"summary": "Against measurements on dense films and bulk glasses of oxides and oxynitrides, this method's mean error, and its root-mean-square error in a change, were: density 1% low and 5% (45 cases); Young's modulus 18% low and 21% (29 cases); index 1% high and 3% (34 cases); dielectric constant κ 3% low and 37% (76 cases); Tauc gap 13% low and 23% (31 cases, and 1 with no value). Over amorphous materials of all sorts, they were 1% high and 2% for 50 bond lengths, and 1% high and 13% for 53 coordination numbers. No formation energy or thermal conductivity was compared.", "properties": {"density": {"bar": "met", "least_change_taken_as_resolved": "12%"}, "Young's modulus": {"bar": "missed, with an error in a change of 21% (23% among films), against a bar of 11% and 64% for predicting no change", "least_change_taken_as_resolved": "26%"}, "refractive index": {"bar": "missed, with an error in a change of 4.1% among films, against a bar of 3.5% and 19% for predicting no change", "least_change_taken_as_resolved": "7%"}, "dielectric constant κ": {"bar": "missed, with an error in a change of 37% (45% among films), against a bar of 15% and 90% for predicting no change", "least_change_taken_as_resolved": "57%"}, "Tauc gap": {"bar": "missed, with an error in a change of 23%, against a bar of 9% and 39% for predicting no change", "least_change_taken_as_resolved": "26%"}, "mean bond length": {"bar": "missed, with an error in a change of 2.7% among films, against a bar of 2% and 22% for predicting no change", "least_change_taken_as_resolved": "4%"}, "mean coordination number": {"bar": "missed, with an error in a change of 13% (15% among films), against a bar of 10% and 69% for predicting no change", "least_change_taken_as_resolved": "17%"}}}, "density_g_per_cm3": {"mean": 2.944, "standard_error": 0.017, "cells": 6}, "youngs_modulus_gpa": {"mean": 202.027, "standard_error": 1.823, "cells": 6}, "refractive_index": {"mean": 1.892, "standard_error": 0.008, "cells": 4}, "static_dielectric_constant": {"mean": 7.701, "standard_error": 0.264, "cells": 4}, "tauc_gap_ev": {"mean": 4.918, "standard_error": 0.097, "cells": 4}, "mean_coordination": {"mean": 4.079, "standard_error": 0.018, "cells": 6}, "mean_bond_length_angstrom": {"mean": 1.742, "standard_error": 0.002, "cells": 6}, "formation_energy_ev_per_atom": {"mean": -1.637, "standard_error": 0.008, "cells": 6}, "reuss_lower_bound_on_youngs_modulus_gpa": 194.363, "neighbours": {"Al": {"N": {"number": 3.349, "median_distance_angstrom": 1.888}, "O": {"number": 0.977, "median_distance_angstrom": 1.857}}, "N": {"Al": {"number": 0.613, "median_distance_angstrom": 1.888}, "Si": {"number": 2.532, "median_distance_angstrom": 1.733}}, "O": {"Al": {"number": 0.382, "median_distance_angstrom": 1.857}, "Si": {"number": 1.873, "median_distance_angstrom": 1.645}}, "Si": {"N": {"number": 2.99, "median_distance_angstrom": 1.733}, "O": {"number": 1.035, "median_distance_angstrom": 1.645}}}, "spectrum": {"note": "Near and below the gap it includes the defect states that so fast a quench leaves.", "photon_energy_ev": [3.9, 4.4, 4.9, 5.4, 5.9, 6.4, 6.9, 7.4, 7.9], "epsilon_2": [0.0, 0.001, 0.026, 0.163, 0.33, 0.692, 1.152, 1.62, 2.275]}, "notes_on_the_results": {"remarks": ["HSE06's highest filled and lowest empty levels at Γ, which may be a defect's, lie 4.59, 4.48, 4.38, 4.46 eV apart in the cells. It puts the six levels on each side of the gap 0.94 eV further apart, on average, than r²SCAN does.", "Tauc's line is fitted to the cells' mean r²SCAN spectrum of independent electrons, raised by that much, where α is 30,000 to 200,000 cm⁻¹. α first reaches 10,000 cm⁻¹ at 5.20 eV and 100,000 cm⁻¹ at 6.45 eV.", "The cells' own indices are 1.916, 1.886, 1.885, 1.882, and those cells' mean density is 2.941 g/cm³."]}, "run_times": ["melt and quench on the learned potential PET-MAD-S 1.6 (with VASP's single points, to correct its pressure), 5 runs (97 to 102 atoms): 6,349 to 9,918 s each on 4 vCPUs (AMD EPYC).", "r²SCAN+rVV10 relaxation in VASP, 6 runs (97 to 102 atoms): 204 to 315 s each on 16 vCPUs (AMD EPYC, Intel Xeon).", "r²SCAN response to a field in VASP, 4 runs (97 to 102 atoms): 411 to 818 s each on 16 vCPUs (AMD EPYC, Intel Xeon).", "r²SCAN+rVV10 force constants in VASP, 4 runs (97 to 102 atoms): 342 to 481 s each on 16 vCPUs (AMD EPYC, Intel Xeon).", "r²SCAN+rVV10 elastic constants in VASP, 6 runs (97 to 102 atoms): 526 to 938 s each on 16 vCPUs (AMD EPYC).", "HSE06 levels in VASP, 4 runs (97 to 102 atoms): 64 to 105 s each on 16 vCPUs (AMD EPYC, Intel Xeon).", "r²SCAN optical spectrum in VASP, 4 runs (97 to 102 atoms): 527 to 854 s each on 16 vCPUs (AMD EPYC).", "melt and quench on the learned potential PET-MAD-S 1.6 (97 atoms): 3,185 s on 4 vCPUs (Intel Xeon)."]}